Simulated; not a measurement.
{"formula": "Sr3Ca2Rh2", "space_group": "C2/m", "property": "electric field gradients and quadrupole couplings", "method": {"name": "r²SCAN", "program": "dft", "known_error": "In our tests on 74 crystals, 83 quadrupole couplings of various elements lay typically 10% from the measured ones, and within 25% four times in five, though small ones can be far off."}, "notes": ["The gradients are for atoms at rest. Vzz is the tensor's principal value of largest size. A coupling is the size of eQVzz/h, for the isotope's tabulated quadrupole moment Q (Stone, IAEA, INDC(NDS)-0833, 2021). A site's number counts its element's sites in the structure's order."], "caution": "Some of these results are doubtful; see the notes after them.", "values": {"sites": {"Sr1": {"Vzz_1e21_V_per_m2": 8.23, "asymmetry": 0.08, "isotope": "87Sr", "quadrupole_coupling_size_MHz": 60.7, "highest_NQR_line_MHz": 10.1}, "Sr2": {"Vzz_1e21_V_per_m2": 3.06, "asymmetry": 0.48, "isotope": "87Sr", "quadrupole_coupling_size_MHz": 22.6, "highest_NQR_line_MHz": 3.69}, "Ca": {"Vzz_1e21_V_per_m2": 1.53, "asymmetry": 0.19, "Vzz_axis": "at 75° to its shortest bond (to Rh)", "isotope": "43Ca", "quadrupole_coupling_size_MHz": 1.51, "highest_NQR_line_MHz": 0.323}, "Rh": {"Vzz_1e21_V_per_m2": -0.97, "asymmetry": 0.04}}}, "structure": {"cell": {"a": 13.309, "b": 4.135, "c": 8.768, "beta": 110.53}, "sites": [["Sr", "2a", 0, 0, 0], ["Sr", "4i", 0.1278, 0, 0.4315], ["Ca", "4i", 0.3151, 0, 0.1685], ["Rh", "4i", 0.3184, 0, 0.7919]], "relaxed_in": "r²SCAN", "starting_structure": "a calculated one from the Alexandria database"}, "ground_state": {"method": "r²SCAN", "program": "dft", "energy_above_hull_meV_per_atom": 52, "magnetic_order": "none"}, "notes_on_the_results": {"notes": ["At Sr1, Sr2 and Rh, a coarser mesh of k-points may change the gradient by up to a quarter, or by 0.04 × 10²¹ V/m² where it is small."]}, "run_times": {"this_property": ["r²SCAN single point with electric field gradients, 2 runs (7 atoms): 14 s (972 k-points) and 24 s (1,920 k-points) on 16 vCPUs (AMD EPYC)."]}}